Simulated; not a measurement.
{"material": "amorphous N₅₄Si₄₆ at 2.994 g/cm³", "nominal_atomic_percent": {"N": 54.0, "Si": 46.0}, "how_its_cells_were_made": "Learned potentials (NEPs) cooled 6 melts of about 100 atoms (starting temperature 4400 to 5200 K) at 35 to 490 K/ps, at the stated density. Of several coolings of each, the amorphous one of lowest energy was annealed by the learned potential PET-MAD. The amorphous ones were 5 from NEP89 and 1 from the NEP fitted to PBEsol. VASP, in r²SCAN+rVV10 without spin, then relaxed each glass's atoms at 0 K. Springs hindered gas molecules from forming while it was hot. The density is an input. So fast a quench leaves far more dangling bonds than a real film has, and the composition may really crystallise or unmix.", "cell": "Number 2 of 6. One cell's values scatter about the glass's.", "atoms_in_the_cell": {"N": 54, "Si": 46}, "structure": {"method": "A learned potential's quench, last relaxed in r²SCAN+rVV10 by our DFT code.", "cubic_cell_side_angstrom": 10.434, "positions_angstrom": {"N": [[8.46, 9.79, 6.6], [7.69, 1.85, 2.93], [8.22, 2.58, 5.69], [7.07, 1.59, 8.0], [1.92, 8.06, 9.13], [2.56, 4.19, 5.86], [7.6, 4.35, 8.11], [1.86, 1.46, 5.36], [3.63, 5.78, 8.21], [6.19, 6.5, 8.46], [0.55, 3.53, 3.87], [1.33, 6.57, 7.07], [2.21, 9.62, 3.64], [10.03, 4.5, 7.2], [6.53, 0.31, 5.48], [2.39, 7.16, 0.99], [4.85, 2.91, 1.52], [7.51, 8.78, 9.2], [8.6, 5.68, 10.27], [2.39, 0.27, 8.71], [4.7, 5.08, 3.38], [4.04, 1.47, 6.92], [8.95, 7.06, 7.68], [2.67, 4.52, 1.57], [0.08, 5.72, 1.8], [3.65, 7.12, 5.66], [4.28, 7.79, 2.8], [4.78, 0.89, 9.81], [4.5, 0.15, 2.22], [5.25, 4.93, 6.02], [1.51, 2.79, 8.01], [0.15, 1.53, 10.07], [2.09, 6.04, 3.81], [7.85, 5.42, 5.72], [8.34, 8.01, 1.5], [1.88, 9.27, 6.54], [2.46, 2.0, 2.68], [4.16, 9.84, 5.06], [6.9, 0.09, 0.85], [0.07, 0.77, 3.31], [2.68, 2.46, 10.39], [10.34, 8.38, 3.35], [4.81, 5.82, 0.53], [8.59, 4.41, 3.29], [5.24, 3.62, 9.27], [10.29, 5.98, 4.97], [6.27, 7.82, 5.86], [7.7, 2.84, 0.02], [4.71, 2.28, 4.33], [4.81, 9.18, 7.81], [10.22, 9.54, 8.72], [0.85, 9.62, 0.99], [5.0, 8.57, 0.1], [1.25, 5.31, 9.59]], "Si": [[1.19, 1.96, 3.82], [1.43, 9.42, 8.21], [1.59, 5.62, 0.91], [0.37, 3.98, 8.72], [5.87, 8.31, 8.98], [9.5, 6.81, 0.83], [4.37, 2.51, 10.3], [8.58, 8.44, 3.23], [4.34, 4.58, 1.73], [4.15, 1.84, 2.72], [1.93, 7.68, 5.95], [2.35, 10.27, 5.26], [6.88, 2.96, 8.91], [1.12, 8.09, 0.25], [1.33, 4.74, 4.69], [4.07, 0.35, 8.31], [4.13, 7.37, 1.03], [8.6, 5.9, 4.17], [0.77, 9.74, 2.7], [8.82, 8.84, 8.0], [8.07, 9.36, 0.37], [5.48, 3.94, 4.49], [7.68, 1.07, 6.58], [1.62, 1.66, 9.34], [0.82, 7.21, 4.14], [10.13, 6.13, 6.76], [6.45, 6.14, 6.38], [4.98, 1.02, 5.49], [3.67, 5.36, 6.54], [3.87, 9.4, 3.27], [2.06, 6.44, 8.62], [7.79, 1.57, 1.18], [8.44, 4.0, 6.66], [8.86, 0.52, 2.83], [10.04, 4.04, 2.23], [2.48, 2.52, 6.62], [4.96, 5.33, 9.27], [3.75, 6.48, 3.83], [5.25, 10.25, 0.65], [7.95, 5.97, 8.74], [10.05, 10.42, 10.33], [9.11, 3.88, 0.06], [1.83, 3.0, 1.38], [4.75, 8.53, 6.2], [7.67, 3.15, 4.04], [7.41, 9.17, 5.34]]}}, "density": {"method": "It's an input.", "g_per_cm3": 2.99}, "pressure": {"method": "The static pressure at that density, in r²SCAN+rVV10 by our DFT code.", "known_error": "It was within 1.5 GPa of VASP's in 19 films. It depends on the quench, and isn't a prediction of a deposited film's stress.", "gpa": -3.1}, "thermal_conductivity": {"method": "Calculated by the harmonic theory of Allen and Feldman, in r²SCAN+rVV10 without spin, by our plane-wave PAW DFT code. That relaxed the cell's atoms again at its volume, to 0.003 eV/Å, and found its force constants by perturbation theory, at 500 eV and the k-point (¼, ¼, ¼). They were interpolated to 4×4×4 wavevectors, with the long-ranged forces of the Born charges. A mode's diffusivity sums its couplings to the others by the heat flux, and we gave that sum's delta function a Gaussian's standard deviation of 1.8 meV, which is four spacings of the lower half of the modes. The modes have Bose–Einstein statistics, and the structure is frozen at every temperature. Anharmonicity, the long free paths of sound waves, any electrons' heat and a film's interfaces are left out.", "known_error": "It failed its check, and can read far too low. For 17 films of silicon nitride, silicon and carbon at room temperature, it gave a median 0.7 of the measured value, and 0.4 to 1.0 for eight in ten. It told them apart no better than one constant does. Hydrogenated silicon came out at a third of the measured value, and a bulk diamond-like carbon at under a tenth. Three carbon films read 0.8 to 1.5 at room temperature, and 0.4 to 0.9 at 100 K.", "cautions": ["Some of these results are doubtful; see the notes after them."], "at_300_k_w_per_m_k": 1.4, "along_x_y_and_z_at_300_k_w_per_m_k": [1.16, 1.61, 1.43], "by_temperature_w_per_m_k": {"100 K": 0.522, "150 K": 0.845, "200 K": 1.09, "250 K": 1.27, "300 K": 1.4, "400 K": 1.57, "500 K": 1.67, "600 K": 1.74}, "notes_on_the_results": {"cautions": ["In this cell, halving or doubling the Gaussian changes the value at 300 K by 10%.", "In this cell, halving or doubling the Gaussian changes the value at 100 K by 24%."]}}, "dielectric_response": {"method": "Perturbation theory in r²SCAN+rVV10 by our DFT code, on a shifted 2×2×2 mesh, with the ions' part from the harmonic modes at Γ. One soft mode can dominate that part in a cell.", "known_error": "These weren't checked against measurements, and defect levels in a quenched cell's gap can inflate them. In 16 cells the electronic constant was a median 7% above that of a method in VASP, and the static one 11%.", "electronic_dielectric_constant": 4.99, "static_dielectric_constant": 9.88, "mean_born_charges_e": {"N": -2.64, "Si": 3.09}}, "run_times": ["r²SCAN+rVV10 relaxation, perturbation theory with a field and Allen–Feldman sums in our DFT code (100 atoms): 519 s on 16 vCPUs (AMD EPYC)."]}